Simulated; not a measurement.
{"series": "AlN with n Ca on cation sites and n Ti on cation sites, in a cell of 48 formula units, as a film at +1% strain", "what_changes": "the number n", "about": "These values are gathered from the members' own records, and the series may have further members that aren't given here. A pair of members is compared in the methods that have both. The methods disagree on it if two put it in opposite orders, each by more than any stated margin, and it's otherwise too close to tell if one is within that margin. Signs are counted likewise. A percentage is null where the mean size is within the margin. Agreement between methods doesn't show that they're right.", "quantities": [{"quantity": "the wurtzite phase's gap, in eV", "methods_and_checks": ["DFT, from structures that the learned potential PET-MAD proposed. Each semilocal functional has its own relaxations, and any other method is a single point on those of r²SCAN+rVV10. A film is a bulk cell, strained from its own composition's stress-free wurtzite phase. The gap counts a defect's level. The nearest checks against measurements follow. The HSE06 gap, against AlScN, AlBN, AlYN and ZnMgO films: 12% off on 13 values (mark 10%); the changes are 39% off; 7 of 8 go the right way. This missed our marks."], "members": [{"member": "n = 0 (Al48N48)", "r²SCAN+rVV10": 4.68, "r²SCAN": 4.69, "PBEsol": 3.91, "LDA": 4.21, "HSE06": 5.41, "G₀W₀@r²SCAN": 6.19}, {"member": "n = 4 (Al40Ca4Ti4N48)", "r²SCAN+rVV10": 1.98, "r²SCAN": 1.98, "PBEsol": 1.72, "LDA": 1.7, "HSE06": 2.96}, {"member": "n = 8 (Al32Ca8Ti8N48)", "r²SCAN+rVV10": 1.61, "r²SCAN": 1.62, "PBEsol": 1.36, "LDA": 1.33, "HSE06": 2.49}], "agreement": {"margin": 0.03, "all methods": {"on_each_member's_sign": {"agree": 3, "disagree": 0}, "on_each_pair's_order": {"agree": 3, "disagree": 0}}, "r²SCAN against r²SCAN+rVV10": {"on_each_member's_sign": {"agree": 3, "disagree": 0}, "on_each_pair's_order": {"agree": 3, "disagree": 0}, "mean_difference": 0.00667, "mean_absolute_difference_as_percent_of_the_mean_size": 0.2, "mean_absolute_difference_in_changes_between_members_as_percent_of_their_mean_size": 0.3}, "PBEsol against r²SCAN+rVV10": {"on_each_member's_sign": {"agree": 3, "disagree": 0}, "on_each_pair's_order": {"agree": 3, "disagree": 0}, "mean_difference": -0.427, "mean_absolute_difference_as_percent_of_the_mean_size": 15.5, "mean_absolute_difference_in_changes_between_members_as_percent_of_their_mean_size": 16.9}, "LDA against r²SCAN+rVV10": {"on_each_member's_sign": {"agree": 3, "disagree": 0}, "on_each_pair's_order": {"agree": 3, "disagree": 0}, "mean_difference": -0.343, "mean_absolute_difference_as_percent_of_the_mean_size": 12.5, "mean_absolute_difference_in_changes_between_members_as_percent_of_their_mean_size": 6.2}, "HSE06 against r²SCAN+rVV10": {"on_each_member's_sign": {"agree": 3, "disagree": 0}, "on_each_pair's_order": {"agree": 3, "disagree": 0}, "mean_difference": 0.863, "mean_absolute_difference_as_percent_of_the_mean_size": 31.3, "mean_absolute_difference_in_changes_between_members_as_percent_of_their_mean_size": 8.1}}}, {"quantity": "the barrier to uniform reversal by the layered hexagonal structure, in meV per formula unit", "methods_and_checks": ["DFT, from structures that the learned potential PET-MAD proposed. Each semilocal functional has its own relaxations, and any other method is a single point on those of r²SCAN+rVV10. A film is a bulk cell, strained from its own composition's stress-free wurtzite phase. A barrier is its top over the starting state, so it leaves out the larger climb from any lower structure on the way. Barriers have no measured values. The nearest checks against measurements follow, for r²SCAN+rVV10. The steepest slope of a uniform reversal's energy against its polarisation, in stress-free cells, against alloy films' coercive fields: 4.0 times as large on 9 values (mark 50%). This missed our marks. In clamped AlScN it's 6 times. Films switch by nuclei and moving walls. That slope's relative changes, against those of coercive fields: the changes are 39% off; 12 of 14 go the right way. This met our marks."], "members": [{"member": "n = 0 (Al48N48)", "r²SCAN+rVV10": 356.3, "r²SCAN": 363.1, "PBEsol": 321.0, "LDA": 325.9, "HSE06": 353.6, "RPA@r²SCAN": 359.3}, {"member": "n = 4 (Al40Ca4Ti4N48)", "r²SCAN+rVV10": 297.0, "r²SCAN": 304.7, "PBEsol": 254.5, "LDA": 253.2, "HSE06": 295.3}, {"member": "n = 8 (Al32Ca8Ti8N48)", "r²SCAN+rVV10": 271.3, "r²SCAN": 281.2, "PBEsol": 228.5, "LDA": 222.6, "HSE06": 274.5}], "agreement": {"margin": 2.0, "all methods": {"on_each_member's_sign": {"agree": 3, "disagree": 0}, "on_each_pair's_order": {"agree": 3, "disagree": 0}}, "r²SCAN against r²SCAN+rVV10": {"on_each_member's_sign": {"agree": 3, "disagree": 0}, "on_each_pair's_order": {"agree": 3, "disagree": 0}, "mean_difference": 8.13, "mean_absolute_difference_as_percent_of_the_mean_size": 2.6, "mean_absolute_difference_in_changes_between_members_as_percent_of_their_mean_size": 3.6}, "PBEsol against r²SCAN+rVV10": {"on_each_member's_sign": {"agree": 3, "disagree": 0}, "on_each_pair's_order": {"agree": 3, "disagree": 0}, "mean_difference": -40.2, "mean_absolute_difference_as_percent_of_the_mean_size": 13.0, "mean_absolute_difference_in_changes_between_members_as_percent_of_their_mean_size": 8.8}, "LDA against r²SCAN+rVV10": {"on_each_member's_sign": {"agree": 3, "disagree": 0}, "on_each_pair's_order": {"agree": 3, "disagree": 0}, "mean_difference": -41.0, "mean_absolute_difference_as_percent_of_the_mean_size": 13.3, "mean_absolute_difference_in_changes_between_members_as_percent_of_their_mean_size": 21.5}, "HSE06 against r²SCAN+rVV10": {"on_each_member's_sign": {"agree": 3, "disagree": 0}, "on_each_pair's_order": {"agree": 3, "disagree": 0}, "mean_difference": -0.4, "mean_absolute_difference_as_percent_of_the_mean_size": 0.8, "mean_absolute_difference_in_changes_between_members_as_percent_of_their_mean_size": 6.9}}}, {"quantity": "the barrier on the lowest free path found, in meV per formula unit", "methods_and_checks": ["DFT, from structures that the learned potential PET-MAD proposed. Each semilocal functional has its own relaxations, and any other method is a single point on those of r²SCAN+rVV10. A film is a bulk cell, strained from its own composition's stress-free wurtzite phase. A barrier is its top over the starting state, so it leaves out the larger climb from any lower structure on the way. On a free path the rows of atoms needn't reverse in step, so its barrier depends on the cell's size. The main method is r²SCAN+rVV10. The other methods have only the saddle that is highest in the main one. Barriers have no measured values. The nearest checks against measurements follow, for r²SCAN+rVV10. The steepest slope of a uniform reversal's energy against its polarisation, in stress-free cells, against alloy films' coercive fields: 4.0 times as large on 9 values (mark 50%). This missed our marks. In clamped AlScN it's 6 times. Films switch by nuclei and moving walls. That slope's relative changes, against those of coercive fields: the changes are 39% off; 12 of 14 go the right way. This met our marks."], "members": [{"member": "n = 0 (Al48N48)", "r²SCAN+rVV10": 91.8, "r²SCAN": 88.4, "PBEsol": 89.2, "LDA": 92.5, "HSE06": 89.1}, {"member": "n = 4 (Al40Ca4Ti4N48)", "r²SCAN+rVV10": 69.8, "r²SCAN": 66.8, "PBEsol": 66.8, "LDA": 69.4, "HSE06": 66.6}, {"member": "n = 8 (Al32Ca8Ti8N48)", "r²SCAN+rVV10": 47.8, "r²SCAN": 46.0, "PBEsol": 45.4, "LDA": 46.6, "HSE06": 44.8}], "agreement": {"margin": 2.0, "all methods": {"on_each_member's_sign": {"agree": 3, "disagree": 0}, "on_each_pair's_order": {"agree": 3, "disagree": 0}}, "r²SCAN against r²SCAN+rVV10": {"on_each_member's_sign": {"agree": 3, "disagree": 0}, "on_each_pair's_order": {"agree": 3, "disagree": 0}, "mean_difference": -2.73, "mean_absolute_difference_as_percent_of_the_mean_size": 3.9, "mean_absolute_difference_in_changes_between_members_as_percent_of_their_mean_size": 3.6}, "PBEsol against r²SCAN+rVV10": {"on_each_member's_sign": {"agree": 3, "disagree": 0}, "on_each_pair's_order": {"agree": 3, "disagree": 0}, "mean_difference": -2.67, "mean_absolute_difference_as_percent_of_the_mean_size": 3.8, "mean_absolute_difference_in_changes_between_members_as_percent_of_their_mean_size": 1.4}, "LDA against r²SCAN+rVV10": {"on_each_member's_sign": {"agree": 3, "disagree": 0}, "on_each_pair's_order": {"agree": 3, "disagree": 0}, "mean_difference": -0.3, "mean_absolute_difference_as_percent_of_the_mean_size": 1.1, "mean_absolute_difference_in_changes_between_members_as_percent_of_their_mean_size": 4.3}, "HSE06 against r²SCAN+rVV10": {"on_each_member's_sign": {"agree": 3, "disagree": 0}, "on_each_pair's_order": {"agree": 3, "disagree": 0}, "mean_difference": -2.97, "mean_absolute_difference_as_percent_of_the_mean_size": 4.3, "mean_absolute_difference_in_changes_between_members_as_percent_of_their_mean_size": 1.1}}}, {"quantity": "the polarisation that reverses by the layered hexagonal structure, in μC/cm²", "methods_and_checks": ["DFT, from structures that the learned potential PET-MAD proposed. Each semilocal functional has its own relaxations, and any other method is a single point on those of r²SCAN+rVV10. A film is a bulk cell, strained from its own composition's stress-free wurtzite phase. The nearest checks against measurements follow, for r²SCAN+rVV10. The polarisation, against the remanent one of AlScN, AlBN, AlYN, AlGdN, GaScN and ZnMgO films: 7% off on 15 values (mark 10%); the changes are 37% off; 6 of 6 go the right way. This met our marks."], "members": [{"member": "n = 0 (Al48N48)", "r²SCAN+rVV10": 130.3, "r²SCAN": 130.0, "PBEsol": 128.9, "LDA": 131.0}, {"member": "n = 4 (Al40Ca4Ti4N48)", "r²SCAN+rVV10": 121.8, "r²SCAN": 121.8, "PBEsol": 120.3, "LDA": 121.9}, {"member": "n = 8 (Al32Ca8Ti8N48)", "r²SCAN+rVV10": 113.7, "r²SCAN": 113.9, "PBEsol": 112.2, "LDA": 113.2}], "agreement": {"margin": 0.3, "all methods": {"on_each_member's_sign": {"agree": 3, "disagree": 0}, "on_each_pair's_order": {"agree": 3, "disagree": 0}}, "r²SCAN against r²SCAN+rVV10": {"on_each_member's_sign": {"agree": 3, "disagree": 0}, "on_each_pair's_order": {"agree": 3, "disagree": 0}, "mean_difference": -0.0333, "mean_absolute_difference_as_percent_of_the_mean_size": 0.1, "mean_absolute_difference_in_changes_between_members_as_percent_of_their_mean_size": 3.0}, "PBEsol against r²SCAN+rVV10": {"on_each_member's_sign": {"agree": 3, "disagree": 0}, "on_each_pair's_order": {"agree": 3, "disagree": 0}, "mean_difference": -1.47, "mean_absolute_difference_as_percent_of_the_mean_size": 1.2, "mean_absolute_difference_in_changes_between_members_as_percent_of_their_mean_size": 0.6}, "LDA against r²SCAN+rVV10": {"on_each_member's_sign": {"agree": 3, "disagree": 0}, "on_each_pair's_order": {"agree": 3, "disagree": 0}, "mean_difference": 0.1, "mean_absolute_difference_as_percent_of_the_mean_size": 0.4, "mean_absolute_difference_in_changes_between_members_as_percent_of_their_mean_size": 7.2}}}]}